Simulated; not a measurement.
{"formula": "Cs3SnF7", "space_group": "P4/mbm", "property": "relaxed structure and formation energy", "method": {"name": "r²SCAN", "program": "dft", "known_error": "On oxides and halides in our tests, it missed measured formation enthalpies by 0.07 eV per atom and volumes by 1% on average. Its competing phases and elements may have used any of our builds. Put on one zero, their energies agreed within 0.13 meV per atom in nine of ten, but about one magnetic run in fifty ended in another state."}, "notes": ["The values with spin–orbit coupling rest on a further run, with no atom moved. All the others leave it out.", "The hull is built from a list of measured and predicted phases of these elements, in the same method. Most of those were relaxed by a learned potential and then loosely by DFT, which in a few left the potential's cell as it was.", "A label such as Cs1 counts that element's sites, in the structure's order.", "The formation energy is relative to bcc Cs, grey Sn and F₂ molecules.", "Our list of phases has no other structure of this formula, so none was compared.", "The gap of a halide in r²SCAN is typically 25 to 35% too narrow, by our tests."], "caution": "Some of these results are doubtful; see the notes after them.", "structure": {"cell": {"a": 8.522, "c": 6.406}, "sites": [["Cs", "2a", 0, 0, 0], ["Cs", "4h", 0.1916, 0.6916, 0.5], ["Sn", "2d", 0, 0.5, 0], ["F", "2b", 0, 0, 0.5], ["F", "4g", 0.1636, 0.6636, 0], ["F", "8k", 0.3864, 0.8864, 0.2218]], "relaxed_in": "r²SCAN", "before_relaxation": {"source": "a guess, made by putting other elements into another crystal's structure, and relaxing or resizing it with learned potentials", "space_group": "P4/mbm", "cell": {"a": 8.533, "c": 6.369}, "sites": [["Cs", "2a", 0, 0, 0], ["Cs", "4h", 0.1931, 0.6931, 0.5], ["Sn", "2d", 0, 0.5, 0], ["F", "2b", 0, 0, 0.5], ["F", "4g", 0.1636, 0.6636, 0], ["F", "8k", 0.3863, 0.8863, 0.2229]]}}, "values": {"formation_energy_eV_per_atom": -2.983, "energy_above_hull_meV_per_atom": 4, "cohesive_energy_eV_per_atom": 4.03, "band_gap_eV": 4.6, "gap_is_direct": true, "least_direct_gap_eV": 4.6, "density_g_per_cm3": 4.64, "volume_Å3_per_atom": 21.14, "magnetic_order": "none", "formation_energy_with_spin_orbit_eV_per_atom": -2.981, "band_gap_with_spin_orbit_eV": 4.59, "least_direct_gap_with_spin_orbit_eV": 4.59, "dimensions_of_bonding": 3, "is_polar": false, "nearest_neighbours_Å": {"Sn–F": 1.97, "Cs–F": 2.95}, "neighbours": {"Cs1": "14 F (4 at 3.19, 2 at 3.20 and 8 at 3.71 Å)", "Cs2": "10 F (2 at 2.95, 2 at 3.09 and 6 at 3.22 Å)", "Sn": "6 F at 1.97 Å [SnF₆ octahedron]", "F1": "6 Cs (4 at 3.09 and 2 at 3.20 Å)", "F2": "1 Sn at 1.97 Å and 4 Cs (2 at 3.19 and 2 at 3.22 Å)", "F3": "1 Sn at 1.97 Å and 5 Cs (1 at 2.95, 2 at 3.22 and 2 at 3.71 Å)"}, "shortest_distances_of_other_pairs_Å": {"Cs–Sn": 3.95}, "lowest_mixture_of_other_formulas": [{"formula": "Cs2SnF6", "space_group": "P-3m1", "share_of_atoms": 0.818, "formation_energy_eV_per_atom": -3.016, "structure_is_from": "the Materials Project"}, {"formula": "CsF", "space_group": "Fm-3m", "share_of_atoms": 0.182, "formation_energy_eV_per_atom": -2.856, "structure_is_from": "the Materials Project"}], "energy_above_that_mixture_meV_per_atom": 4}, "notes_on_the_results": {"notes": ["A learned potential took the relaxation's first steps, and DFT finished it. Its relaxation looked for no distortion of lower symmetry, except any that an order of spins or orbitals brings. A separate calculation of its harmonic phonons, in the same method, gave an imaginary mode. That may mean that the crystal would distort at 0 K. These values are for the structure as given.", "The relaxed crystal is itself among the listed phases, one built by analogy with a form of Cs₃GeF₇.", "No moments survive from a start with parallel spins.", "The band gap is direct, at Γ."]}, "run_times": {"relaxation_and_ground_state": ["The learned potential PET-MAD, first guess at the structure, which DFT may not use (22 atoms): 11 s on 4 vCPUs (AMD EPYC).", "r²SCAN single point, 3 runs (22 atoms): from 15 s (3×3×3 k-mesh) to 34 s (72 k-points) on 4 vCPUs (Intel Xeon), summing to 72 s.", "r²SCAN relaxation (22 atoms, 24 k-points, 5 steps): 30 s on 4 vCPUs (Intel Xeon).", "r²SCAN single point with band energies (22 atoms, 24 k-points, bands at 58 k-points): 9 s on 16 vCPUs (AMD EPYC).", "r²SCAN single point with band energies (22 atoms, 24 k-points, bands at 5 k-points): 24 s on 4 vCPUs (Intel Xeon).", "r²SCAN+SOC single point with band energies (22 atoms, 3×3×3 k-mesh, bands at 9 k-points): 22 s on 16 vCPUs (Intel Xeon).", "Together these used 17 vCPU-minutes."]}}